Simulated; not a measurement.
{"material": "amorphous Ta₆₀Hf₄₀ oxide", "nominal_atomic_percent": {"Hf": 12.12, "O": 69.7, "Ta": 18.18}, "how_its_cells_were_made": "The learned potential PET-MAD-S 1.6 cooled 6 melts of about 99 atoms (starting temperature 4300 to 4500 K) at 95 to 99 K/ps, with its pressure corrected to DFT's, to 45% of their starting temperature, and then to 300 K in a few ps. VASP, in r²SCAN+rVV10 without spin, then relaxed each glass's atoms and volume at 0 K. Springs kept the hot anions from pairing. So fast a quench leaves more disorder than a real glass has, and the composition may really crystallise or unmix.", "cell": "Number 3 of 6. One cell's values scatter about the glass's.", "atoms_in_the_cell": {"Hf": 12, "O": 69, "Ta": 18}, "structure": {"method": "A learned potential's quench, last relaxed in r²SCAN+rVV10 by our DFT code.", "cubic_cell_side_angstrom": 11.067, "positions_angstrom": {"Hf": [[10.33, 4.17, 4.4], [8.34, 3.62, 1.65], [4.01, 5.77, 9.12], [2.81, 5.28, 3.55], [9.83, 9.53, 3.96], [6.3, 1.12, 0.05], [10.1, 0.96, 6.59], [9.86, 3.05, 9.86], [1.54, 2.14, 8.21], [0.72, 7.24, 4.92], [1.72, 8.15, 10.17], [7.12, 10.91, 5.84]], "O": [[6.79, 2.5, 1.28], [8.41, 1.5, 10.24], [10.07, 2.61, 0.81], [10.35, 1.49, 8.61], [0.65, 4.89, 0.75], [10.55, 10.16, 7.66], [5.25, 7.37, 8.6], [7.89, 6.88, 9.9], [6.76, 9.05, 6.97], [9.48, 7.87, 5.57], [5.27, 0.41, 6.58], [5.55, 1.75, 9.29], [10.67, 7.77, 3.22], [0.75, 5.54, 3.48], [6.4, 10.81, 1.51], [4.08, 2.06, 4.88], [7.67, 9.28, 4.6], [0.59, 2.76, 3.7], [5.65, 10.61, 4.18], [6.98, 5.04, 2.29], [2.58, 7.09, 4.39], [3.93, 9.4, 1.69], [6.66, 6.81, 4.87], [2.71, 0.85, 9.15], [8.34, 4.59, 4.91], [1.03, 0.87, 6.69], [2.0, 6.38, 8.96], [10.81, 11.01, 2.86], [9.2, 2.47, 3.15], [7.83, 6.19, 7.38], [5.88, 4.92, 9.48], [3.87, 5.15, 7.29], [10.97, 5.54, 5.94], [1.55, 1.66, 1.24], [1.94, 9.95, 0.16], [3.24, 4.27, 10.33], [0.56, 9.35, 5.07], [6.2, 7.85, 2.46], [10.89, 7.53, 9.4], [4.24, 0.88, 0.49], [4.78, 4.81, 4.31], [2.86, 3.93, 2.05], [2.04, 9.3, 8.56], [8.22, 0.38, 7.5], [9.88, 9.91, 10.59], [4.3, 6.33, 2.24], [9.63, 5.0, 2.57], [1.07, 7.44, 0.9], [8.2, 3.52, 8.15], [2.91, 10.37, 6.09], [0.84, 2.88, 10.0], [9.41, 7.15, 0.88], [3.47, 2.41, 7.37], [4.86, 10.07, 8.85], [3.55, 7.3, 10.7], [9.86, 2.85, 6.02], [7.35, 1.79, 5.38], [8.61, 9.54, 2.3], [8.41, 4.3, 10.73], [6.01, 8.4, 10.95], [1.31, 4.1, 7.67], [9.22, 11.07, 5.12], [7.11, 10.59, 9.96], [0.95, 7.64, 6.91], [8.35, 8.97, 8.83], [2.48, 4.22, 5.16], [2.93, 0.1, 3.22], [10.17, 5.0, 8.89], [5.98, 3.84, 6.41]], "Ta": [[10.88, 6.41, 1.84], [7.78, 3.39, 6.21], [10.84, 1.73, 2.41], [6.27, 8.84, 9.04], [1.97, 3.63, 0.45], [8.89, 10.98, 9.28], [3.94, 0.24, 4.81], [2.8, 0.08, 1.27], [4.65, 7.89, 1.05], [7.63, 5.17, 9.14], [5.9, 5.98, 3.35], [4.06, 3.74, 6.05], [4.4, 0.78, 8.29], [1.18, 9.67, 6.96], [6.84, 9.61, 2.8], [9.39, 8.07, 10.29], [0.5, 5.73, 7.85], [7.77, 7.6, 6.15]]}}, "density": {"method": "The volume that VASP's r²SCAN+rVV10 gave after the learned potential's quench.", "known_error": "It was 4% from the measured density (root mean square) in 45 oxide glasses and dense films.", "g_per_cm3": 7.97}, "thermal_conductivity": {"method": "Calculated by the harmonic theory of Allen and Feldman, in r²SCAN+rVV10 without spin, by our plane-wave PAW DFT code. That relaxed the cell's atoms again at its volume, to 0.003 eV/Å, and found its force constants by perturbation theory, at 500 eV and Γ. They were interpolated to 4×4×4 wavevectors, with the long-ranged forces of the Born charges. A mode's diffusivity sums its couplings to the others by the heat flux, and we gave that sum's delta function a Gaussian's standard deviation of 1.1 meV, which is four spacings of the lower half of the modes. The modes have Bose–Einstein statistics, and the structure is frozen at every temperature. Anharmonicity, the long free paths of sound waves, any electrons' heat and a film's interfaces are left out.", "known_error": "It usually reads low, and it failed its check on films. For about 55 bulk oxide glasses at room temperature, it gave a median 0.8 of the measured value, and 0.65 to 1.1 for eight in ten. About a quarter of those were measured as diffusivities, which we multiplied by our own heat capacities. For 19 oxide and nitride films the median was 0.8 too, but that range was 0.5 to 1.6, and it predicted the changes between one laboratory's films no better than assuming none. In–Zn and In–Ga–Zn oxides read 0.45 to 0.75, and no oxide of Hf or Zr could be checked. Other temperatures are nearly unchecked, and the cold values can be much lower still, as Si₃N₄'s was at 100 K.", "at_300_k_w_per_m_k": 0.694, "along_x_y_and_z_at_300_k_w_per_m_k": [0.674, 0.709, 0.701], "by_temperature_w_per_m_k": {"100 K": 0.366, "150 K": 0.49, "200 K": 0.58, "250 K": 0.645, "300 K": 0.694, "400 K": 0.758, "500 K": 0.796, "600 K": 0.819}}, "dielectric_response": {"method": "Perturbation theory in r²SCAN+rVV10 by our DFT code, on a shifted 2×2×2 mesh, with the ions' part from the harmonic modes at Γ. One soft mode can dominate that part in a cell.", "known_error": "These weren't themselves checked against measurements. In 356 oxide cells both constants were a median 2% above those of a method in VASP, whose static constant erred by about 25% against measured oxides. That one was 1.6 to 1.8 times too high for five of nine films with much La or Zr, and only 0.4 to 0.6 of the four highest measured constants, those of Nb₂O₅, SrTa₂O₆, LaLuO₃ and a bismuth borate.", "electronic_dielectric_constant": 4.15, "static_dielectric_constant": 15.8, "mean_born_charges_e": {"Hf": 5.3, "O": -2.43, "Ta": 5.79}}, "run_times": ["r²SCAN+rVV10 relaxation, perturbation theory with a field and Allen–Feldman sums in our DFT code (99 atoms): 650 s on 16 vCPUs (AMD EPYC)."]}